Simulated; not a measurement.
{"formula": "Nb2CrB2", "space_group": "P4/mbm", "property": "vacancy", "of": {"defect": "Cr vacancy", "charge": 0}, "method": {"name": "r²SCAN supercell, relaxed in a fixed cell", "program": "dft", "known_error": "In 25 pure metals the vacancy's energy was 0.3 eV from the measured one on average and up to 1.1 eV off; no alloy or metallic compound was checked, and of magnetic compounds only two oxides, whose O vacancies were 0.3 and 0.9 eV too high."}, "notes": ["It is in a ferromagnetic supercell of 80 atoms that repeats every 10.6 Å.", "The remaining notes are on the crystal's structure and ground state.", "r²SCAN puts the magnetic metals Cr, Fe and Co too low in energy beside many of their compounds, so one that has been made can seem unstable, most of all where that element is among its competing phases."], "caution": "Some of these results are doubtful; see the notes after them.", "structure": {"cell": {"a": 5.936, "c": 3.24}, "sites": [["Nb", "4g", 0.181, 0.681, 0], ["Cr", "2b", 0, 0, 0.5], ["B", "4h", 0.39, 0.89, 0.5]], "relaxed_in": "r²SCAN", "starting_structure": "a calculated one from the Materials Project"}, "values": {"formation_energy_with_its_atom_put_in_its_element_eV": 2.11, "the_same_with_no_atom_moved_eV": 2.36, "element_as": "antiferromagnetic bcc Cr (space group Im-3m)", "change_of_net_moment_muB": -0.6}, "ground_state": {"method": "r²SCAN", "program": "dft", "energy_above_hull_meV_per_atom": 23, "magnetic_order": "ferromagnetic", "kind_of_order_is_decided_in_this_method": false}, "notes_on_the_results": {"notes": ["Relaxing moves the nearest atoms: 4 B by 0.07 Å outwards; 8 Nb by 0.04 Å inwards.", "A learned potential (PET-OMat) gave DFT its first guess, and found no other low minimum by pushing the atoms around this vacancy.", "The crystal lies above a mixture that has elemental Cr, so Cr's chemical potential in it may be above the element's, which would raise the energy by as much.", "The remaining notes are on the crystal's structure and ground state.", "The magnetic order is undecided, since the lowest states are too close to rank with confidence. DFT often gives a metal weak moments that the real one lacks, so this one's may not be real."]}, "run_times": {"this_property": ["The learned potential PET-OMat, relaxations of a supercell with a vacancy (79 atoms, 1 defect position): 29 s on 16 vCPUs (AMD EPYC).", "r²SCAN relaxation in a fixed cell, 2 runs (3×3×3 k-mesh, spin-polarised, 4 steps): 60 s (80 atoms) and 61 s (79 atoms) on 16 vCPUs (AMD EPYC).", "r²SCAN single point, 3 runs (spin-polarised): from 15 s (10 atoms, 1,536 k-points) to 3.8 min (79 atoms, 192 k-points) on 16 vCPUs (AMD EPYC), summing to 5.0 min.", "r²SCAN single point (10 atoms, 216 k-points, spin-polarised): 11 s on 4 vCPUs (AMD EPYC).", "Together these used 2.0 vCPU-hours.", "Its runs, timed or not, include those on the perfect crystal, but not any shared ones behind its element's energy."]}}